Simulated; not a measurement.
{"formula": "Ni2VTeSe2", "space_group": "P2_1/m", "property": "Bader charges", "method": {"name": "r²SCAN+rVV10, with Bader's analysis of the density", "program": "our DFT code", "known_error": "In our tests on over 100 crystals, our DFT code's and VASP's mean charges of an element differed by 0.01 e in the median, and by about 0.3 e at most, in perchlorates, where our DFT code's match a calculation with all the electrons."}, "notes": ["Sites are numbered by element in the order of the structure's list, and are given only where an element's atoms differ by 0.05 e or more.", "A Bader charge is not an oxidation state: in a salt it's usually smaller, and in an alloy it also counts how the atoms share the space.", "Our own script averages the atoms' charges, and gives any maximum of the density on a bond between two like atoms of a non-metal or metalloid to those atoms.", "Electrons between the atoms, as in an electride, count as an atom's unless the density has a maximum there.", "The values leave out spin–orbit coupling.", "The remaining notes are on the crystal's structure and ground state.", "Without a U, r²SCAN+rVV10 can turn an insulating sulfide or selenide with moments into a metal, as r²SCAN did GaV₄S₈ in our tests, though most such metals had no gap in HSE06 either.", "r²SCAN+rVV10 can give a metal moments that are too large, or that the real one lacks, and can choose the wrong order."], "values": {"mean_charges_e": {"Ni": 0.06, "V": 1.27, "Te": -0.23, "Se": -0.58}, "charges_of_unlike_sites_e": {"Ni1": -0.14, "Ni2": 0.26, "Se1": -0.52, "Se2": -0.64}, "mean_basin_volumes_Å3": {"Ni": 12.1, "V": 10.2, "Te": 29.5, "Se": 28.5}}, "structure": {"cell": {"a": 7.28, "b": 3.638, "c": 9.534, "beta": 106.71}, "sites": [["Ni", "2e", 0.043, 0.25, 0.4299], ["Ni", "2e", 0.5898, 0.25, 0.087], ["V", "2e", 0.2121, 0.25, 0.7099], ["Te", "2e", 0.7186, 0.25, 0.5011], ["Se", "2e", 0.5508, 0.25, 0.8315], ["Se", "2e", 0.9267, 0.25, 0.1732]], "relaxed_in": "r²SCAN+rVV10", "starting_structure": "a calculated one from the Open Quantum Materials Database"}, "ground_state": {"method": "r²SCAN+rVV10", "program": "our DFT code", "energy_above_hull_meV_per_atom": 64, "magnetic_order": "antiferromagnetic"}, "run_times": {"this_property": ["Our DFT code, r²SCAN+rVV10 single point with Bader charges (24 atoms, 198 k-points, spin-polarised): 3.1 min on 16 vCPUs (AMD EPYC)."]}}